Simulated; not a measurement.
{"formula": "NiAsS", "space_group": "Pca2_1", "property": "band gap", "method": {"name": "HSE06, without phonons or spin–orbit coupling", "program": "dft", "known_error": "In our tests HSE06 and r²SCAN disagreed on which magnets are half-metals, as on Co₂MnSi and Co₂FeSi, and we have no test of one spin's gap against measurement."}, "notes": ["HSE06 exaggerates a metal's splitting of the spins, and can make a half-metal of one that really has no such gap, or no moments.", "The calculation keeps the crystal's symmetry, so it could miss a gap that needs orbitals or charges to order, or atoms to pair.", "The remaining notes are on the crystal's structure and ground state.", "r²SCAN can give a metal moments that are too large, or that the real one lacks, and can choose the wrong order."], "caution": "The crystal's structure or ground state is in some doubt; see the notes after the results.", "structure": {"cell": {"a": 5.69, "b": 5.712, "c": 5.685}, "sites": [["Ni", "4a", 0.0056, 0.241, 0], ["As", "4a", 0.1172, 0.6317, 0.1154], ["S", "4a", 0.1135, 0.1348, 0.385]], "relaxed_in": "r²SCAN", "starting_structure": "a calculated one from the Alexandria database"}, "values": {"band_gap_eV": 0.0, "gap_of_one_spin_eV": 2.16, "sizes_of_the_largest_moments_within_atomic_spheres_μB": {"Ni": 1.07}}, "ground_state": {"method": "r²SCAN", "program": "dft", "energy_above_hull_meV_per_atom": 0, "band_gap_eV": 0.0, "magnetic_order": "ferromagnetic", "kind_of_order_is_decided_in_this_method": false}, "notes_on_the_results": {"notes": ["It is a half-metal in HSE06: the minority spin has a gap of 2.16 eV, with the Fermi level about 1.6 eV above the gap's lower edge.", "In r²SCAN it isn't a half-metal.", "The remaining notes are on the crystal's structure and ground state.", "The magnetic order is undecided, since the lowest states are too close to rank with confidence."]}, "run_times": {"this_property": ["HSE06 single point with band energies, 2 runs (12 atoms, 5×5×5 k-mesh, bands at 11 k-points, spin-polarised): 2.5 to 2.9 min each on 16 vCPUs (Intel Xeon).", "PBEsol+U single point, 6 runs (12 atoms, 3×3×3 k-mesh, spin-polarised): 11 to 43 s each on 4 vCPUs (Intel Xeon), summing to 2.2 min.", "PBEsol+U search for the lowest filling of the orbitals (12 atoms, 3×3×3 k-mesh, spin-polarised, light settings): 2.5 min on 4 vCPUs (Intel Xeon).", "Together these used 1.8 vCPU-hours."]}}